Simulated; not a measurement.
{"formula": "LaZnPO", "space_group": "P4/nmm", "property": "dielectric response", "method": {"name": "r²SCAN perturbation theory, at 0 K", "program": "dft", "known_error": "In our tests against measurements, in r²SCAN, electronic permittivities of main-group and closed-shell compounds were typically 4% too high (65 crystals), and static ones from 20 to 40 were 16% off (20, mostly measured at room temperature)."}, "notes": ["In our tests on crystals that have gaps under 1.5 eV and no Pb or Bi, the electronic permittivity was up to 40% off.", "The indices and the reflectance, at normal incidence, hold well below the gap and above the vibrations, and the polarisability is by Clausius and Mossotti's relation. A single permittivity is a mean over directions, and the single index and the reflectance follow from the mean electronic permittivity. The principal indices are listed lowest first, and the birefringence is their spread.", "Tensors have x along a and y in the plane of a and b, and a Born tensor is that of the atom at its site's listed position, with a row for each direction of the field.", "The listed frequencies are harmonic, at Γ and transverse, with each degenerate set given once. Stability away from Γ wasn't calculated."], "caution": "Some of these results are doubtful; see the notes after them.", "values": {"static_permittivity": 24.0, "electronic_permittivity": 8.18, "ionic_permittivity": 15.8, "refractive_index": 2.86, "principal_refractive_indices": [2.611, 2.978, 2.978], "birefringence": 0.367, "reflectance_below_the_gap": 0.232, "electronic_polarisability_Å3_per_formula_unit": 12.2, "static_permittivity_tensor": [[26.5, 0, 0], [0, 26.5, 0], [0, 0, 19.0]], "electronic_permittivity_tensor": [[8.87, 0, 0], [0, 8.87, 0], [0, 0, 6.82]], "born_charges_e": [{"site": "La", "mean": 4.76, "tensor": [[4.6, 0, 0], [0, 4.6, 0], [0, 0, 5.07]]}, {"site": "Zn", "mean": 1.64, "tensor": [[2.08, 0, 0], [0, 2.08, 0], [0, 0, 0.76]]}, {"site": "P", "mean": -3.04, "tensor": [[-3.52, 0, 0], [0, -3.52, 0], [0, 0, -2.08]]}, {"site": "O", "mean": -3.36, "tensor": [[-3.16, 0, 0], [0, -3.16, 0], [0, 0, -3.76]]}], "infrared_active_frequencies_cm-1": [63, 100, 198, 268, 307, 457], "permittivity_that_each_adds": [1.86, 1.98, 6.84, 1.29, 3.04, 0.78], "other_optical_frequencies_cm-1": [114, 125, 128, 197, 234, 300, 300, 444], "highest_polar_longitudinal_frequency_cm-1": 547}, "structure": {"origin_choice": 2, "cell": {"a": 4.028, "c": 8.94}, "sites": [["La", "2c", 0.25, 0.25, 0.3608], ["Zn", "2a", 0.75, 0.25, 0], ["P", "2c", 0.25, 0.25, 0.8388], ["O", "2b", 0.75, 0.25, 0.5]], "relaxed_in": "r²SCAN", "starting_structure": "a calculated one from the Materials Project"}, "ground_state": {"method": "r²SCAN", "program": "dft", "energy_above_hull_meV_per_atom": 0, "magnetic_order": "none"}, "notes_on_the_results": {"notes": ["The k-mesh may be coarse for the vibrations. It wasn't refined further, since a small error in their forces would change the static permittivity by under 4%.", "The least direct gap is only 0.91 eV in r²SCAN, whose gaps are usually too narrow, so the electronic permittivity and the figures that follow from it may be too large. In our tests r²SCAN's ε∞ was 7% above measurement in GaAs, but 29% in Cu₂O, whose band edge has d states.", "Of the 15.8 that the ions add to the mean permittivity, 6.84 comes from the vibration at 198 cm⁻¹ (kinetic energy 76% P and 23% Zn), 3.04 from that at 307 cm⁻¹ (91% O) and 1.98 from that at 100 cm⁻¹ (39% Zn, 38% La and 22% P). The lowest vibration that adds 0.1 or more is at 63 cm⁻¹ (51% Zn, 35% La and 11% P), and adds 1.86. The polar vibrations' mean frequency, weighted by what each adds and taken over inverse squares, is 132 cm⁻¹.", "The lowest optical vibration's kinetic energy is 51% Zn, 35% La and 11% P, and the highest one's 84% O.", "The structure's symmetry forbids piezoelectricity.", "The remaining notes are on the crystal's structure and ground state.", "At its size, the gap in r²SCAN is typically 20 to 40% too narrow, by our tests, and can be under half the real one."]}, "run_times": {"this_property": ["r²SCAN DFPT Γ-point phonons, permittivity and Born charges with their ground state (8 atoms, 144 k-points, 486-point k-mesh for the density and further k-points of its own for the field's response): 33 s on 16 vCPUs (AMD EPYC)."]}}